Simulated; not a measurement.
{"material": "HfO2 with Mg on 3.12% of the cation sites, compensating vacancies on 1.56% of the O sites and uncompensated vacancies on 3.12% of the O sites, stress-free", "series": ["HfO2 with 1 Mg on cation sites, 1 anion vacancy and n uncompensated anion vacancies, in a cell of 32 formula units, stress-free: the number n changes", "Fluorite oxides with 1 Mg on cation sites, 1 anion vacancy and 2 uncompensated anion vacancies, in a cell of 32 formula units, stress-free: the host changes", "HfO2 with 1 X on cation sites, 1 anion vacancy and 2 uncompensated anion vacancies, in a cell of 32 formula units, stress-free: the element X changes"], "method": "Plane-wave PAW DFT in our DFT code, with static nuclei, in a neutral periodic cell of 32 formula units, Hf31MgO61. Structures were searched with the learned potential PET-MAD, which also proposed the steps, and relaxed on r²SCAN+rVV10's forces at the k-point (¼, ¼, ¼). Values in r²SCAN, PBEsol and LDA are each relaxed again in that functional, on its own lattice, and HSE06's are single points on the r²SCAN+rVV10 structures. Energies, gaps and charges are taken on four k-points that include Γ, after a search for lower electronic states, which also tries spin in the main method, and in the others if the gap is narrow. A gap is between the last filled and the first empty level there, a defect's included. The smooth cutoff is centred at 570 eV, or 510 eV in HSE06. The cell's edges are free and its angles held. The polar phase's long axis is a, its polar and spacer layers alternate along b, and its polar axis is c. Space groups are those of the pure oxides. The starting state was tested for a plateau by relaxing its atoms further, towards 0.001 eV/Å, and then its cell if they moved, and any fall of over 0.5 meV per formula unit was kept. The reversed states and any minimum on a route weren't tested so. The cations are in one fixed quasi-random arrangement. Coordinations are Hoppe's effective ones, with their weighted bond lengths. The dopants' and vacancies' sites aren't searched again in the reversed state, so it can differ in energy. Uniform reversal is a climbing elastic band on which the rows of anions along c are held in step, as is the ions' net shift along a and b. The atoms are otherwise free. A barrier is its top over the starting state. That top wasn't tested for a second unstable direction, so a lower way may lie beside it. The polarisation is half the charge that a reversal moves along c, by Berry phases. Those phases, and the images' and the reversed state's energies, are at (¼, ¼, ¼). The steepest slope is the field along c at which the band's own path would run downhill throughout. Nothing is relaxed in a field, so it only estimates the intrinsic coercive field. Real films switch by nuclei and moving walls, at lower fields. The free path holds no atoms, and its barrier depends on the cell's size. It was searched with PET-MAD, on which its way between the saddles rests. The other methods have only the saddle that is highest in the main one. PET-MAD would relax an uncompensated vacancy as a charged one, so it searched with those filled, and DFT refined the summits with them empty. So a path that begins at such a vacancy wasn't looked for.", "known_errors": ["The checks against measurements give mean differences, for r²SCAN+rVV10 unless another method is named. Our marks were set beforehand. A value's is in brackets, and changes between compositions or stresses have to be within 50% of their size, with 80% going the right way.", "The polarisation by the tetragonal route, against spontaneous ones inferred from Y-doped HfO2 films: 12% off on 3 values (mark 20%). This met our marks.", "That polarisation, against √3 times the remanent one of (111) HfO2 films with Ce, Y or Zr: 2.1 times as large on 5 values (mark 20%); the changes are 46% off; 2 of 2 go the right way. This missed our marks. A remanent value counts only the part of a film that is polar and switches.", "The steepest slope of a uniform reversal's energy against its polarisation, on the route where it's least, against the coercive fields along c of (111) HfO2 films with Ce, Y or Zr: 7.7 times as large on 5 values (mark 50%). This missed our marks. Films switch by nuclei and moving walls.", "Barriers have no measured values. Other dopants weren't checked, nor the effects of vacancies or strain.", "VASP's r²SCAN+rVV10 differs by 4% on 22 barriers (of 74 meV per formula unit on average).", "In undoped crystals, on 24 barriers (of 106 meV per formula unit on average), the differences from the RPA are 5% for r²SCAN+rVV10, 7% for r²SCAN, 5% for PBEsol, 9% for LDA and 12% for HSE06.", "The free path is searched twice, the second time harder, and the lower sound one is kept. ", "Our DFT code warns that the Berry phases' mesh is coarse, but 2×2×4 k-points changed 15 polarisations by 0.3% at most.", "Another quasi-random arrangement of the dopants changed 48 uniform barriers by 11% on average, and 37 meV per formula unit at most."], "doubts": ["Some of these results are doubtful; see the notes after them."], "starting_state": {"r²SCAN+rVV10": {"a_b_c_A": [5.221, 5.01, 5.04], "volume_per_cation_site_A3": 32.96, "by_element": {"Mg": {"coordination": 5.6, "bond_A": 2.105, "bader_charge_e": 1.77}, "Hf": {"coordination": 6.5, "bond_A": 2.124, "bader_charge_e": 2.65}, "O": {"coordination": 3.4, "bond_A": 2.124, "bader_charge_e": -1.37}}, "mean_anion_shifts_from_fluorite_A": {"tetragonal_along_a": 0.353, "polar_along_c": 0.279, "antipolar_along_c": 0.285}}, "gap_eV": {"r²SCAN+rVV10": 1.83, "HSE06": 2.47}}, "uniform_reversal": {"by the tetragonal structure": {"motion": "The threefold oxygens go back through their fluorite sites, and the same layers end polar.", "barrier_meV_per_formula_unit": {"r²SCAN+rVV10": 66.2, "r²SCAN": 71.2, "LDA": 62.2, "HSE06": 61.5}, "polarisation_uC_per_cm2": {"r²SCAN+rVV10": 49.4, "r²SCAN": 47.6, "PBEsol": 50.1, "LDA": 52.4}, "steepest_slope_as_a_field_there_and_back_MV_per_cm": {"r²SCAN+rVV10": [16.6, 13.2], "r²SCAN": [15.8, 14.8], "LDA": [15.5, 12.2]}, "reversed_state's_energy_meV_per_formula_unit": {"r²SCAN+rVV10": 18.7, "r²SCAN": 19.0, "PBEsol": 17.8, "LDA": 18.4}, "no_field": "In PBEsol the band takes another way, or is too irregular for one.", "r²SCAN+rVV10": {"tetragonal_minimum": "yes", "anions'_mean_travel_against_the_cations_A": 0.55, "effective_charge_of_an_anion_over_that_travel_e": -1.94, "images": {"charge_switched_uC_per_cm2": [0.0, 7.8, 17.3, 29.6, 37.9, 44.2, 47.4, 56.0, 64.0, 69.8, 81.4, 90.8, 98.7], "energy_meV_per_formula_unit": [0.0, 12.5, 43.5, 61.5, 58.8, 55.7, 55.2, 58.3, 64.1, 66.1, 54.3, 29.9, 18.7], "largest_force_left_eV_per_A": 0.07}}, "top": {"r²SCAN+rVV10": {"a_b_c_A": [5.185, 5.039, 5.047], "volume_per_cation_site_A3": 32.96, "by_element": {"Mg": {"coordination": 5.5, "bond_A": 2.094, "bader_charge_e": 1.77}, "Hf": {"coordination": 6.2, "bond_A": 2.122, "bader_charge_e": 2.65}, "O": {"coordination": 3.3, "bond_A": 2.122, "bader_charge_e": -1.38}}, "mean_anion_shifts_from_fluorite_A": {"tetragonal_along_a": 0.287, "polar_along_c": -0.104, "antipolar_along_c": -0.093}}, "gap_eV": {"r²SCAN+rVV10": 1.75, "HSE06": 2.42}}}, "with the layers changing roles": {"motion": "The spacer layers turn polar as the polar ones turn into spacers. Halfway is the Pbcn structure, or the tetragonal one where the antipolar shift vanishes.", "barrier_meV_per_formula_unit": null, "polarisation_uC_per_cm2": {"r²SCAN+rVV10": 50.1, "r²SCAN": 47.9, "PBEsol": 51.6, "LDA": 54.5}, "steepest_slope_as_a_field_there_and_back_MV_per_cm": {"PBEsol": [15.7, 8.7], "LDA": [15.9, 8.4]}, "reversed_state's_energy_meV_per_formula_unit": {"r²SCAN+rVV10": 35.9, "r²SCAN": 36.1, "PBEsol": 33.0, "LDA": 32.7}, "no_field": "In r²SCAN+rVV10 and r²SCAN the band takes another way, or is too irregular for one.", "antipolar_shift_near_halfway_A": {"r²SCAN+rVV10": 0.02, "r²SCAN": 0.0, "PBEsol": 0.02, "LDA": 0.01}, "r²SCAN+rVV10": {"anions'_mean_travel_against_the_cations_A": 0.542, "effective_charge_of_an_anion_over_that_travel_e": -2.0, "images": {"charge_switched_uC_per_cm2": [0.0, 9.9, 15.7, 22.0, 32.1, 40.7, 46.0, 50.7, 58.9, 70.0, 78.4, 85.1, 90.6, 95.0, 100.2], "energy_meV_per_formula_unit": [0.0, 4.5, 18.1, 37.5, 53.8, 63.0, 61.0, 60.6, 61.8, 69.2, 73.6, 68.0, 55.7, 44.4, 38.5, 35.9], "largest_force_left_eV_per_A": 0.52}}, "top": {"r²SCAN+rVV10": {"a_b_c_A": [5.183, 5.046, 5.045], "volume_per_cation_site_A3": 32.99, "by_element": {"Mg": {"coordination": 5.0, "bond_A": 2.073, "bader_charge_e": 1.77}, "Hf": {"coordination": 6.2, "bond_A": 2.125, "bader_charge_e": 2.65}, "O": {"coordination": 3.3, "bond_A": 2.125, "bader_charge_e": -1.38}}, "mean_anion_shifts_from_fluorite_A": {"tetragonal_along_a": 0.289, "polar_along_c": -0.101, "antipolar_along_c": 0.095}}, "gap_eV": {"r²SCAN+rVV10": 1.35, "HSE06": 1.94}}}, "across the cation planes": {"motion": "The threefold oxygens go on through a plane of cations, by the Pbcm structure. That moves charge the opposite way to the other two routes.", "barrier_meV_per_formula_unit": {"r²SCAN+rVV10": 157.9, "r²SCAN": 172.3, "PBEsol": 156.9, "LDA": 149.5, "HSE06": 189.2}, "polarisation_uC_per_cm2": {"r²SCAN+rVV10": 66.7, "r²SCAN": 68.0, "PBEsol": 66.3, "LDA": 65.9}, "steepest_slope_as_a_field_there_and_back_MV_per_cm": {"r²SCAN+rVV10": [16.4, 15.7], "r²SCAN": [17.6, 16.9], "PBEsol": [16.6, 16.2], "LDA": [16.5, 15.8]}, "reversed_state's_energy_meV_per_formula_unit": {"r²SCAN+rVV10": 15.3, "r²SCAN": 15.5, "PBEsol": 14.1, "LDA": 14.5}, "r²SCAN+rVV10": {"anions'_mean_travel_against_the_cations_A": 0.713, "effective_charge_of_an_anion_over_that_travel_e": -2.02, "images": {"charge_switched_uC_per_cm2": [0.0, 7.9, 18.5, 32.5, 49.8, 68.2, 85.4, 101.5, 114.9, 125.3, 133.4], "energy_meV_per_formula_unit": [0.0, 10.0, 40.9, 88.3, 137.3, 157.7, 140.1, 97.9, 55.0, 25.6, 15.3], "largest_force_left_eV_per_A": 0.07}}, "top": {"r²SCAN+rVV10": {"a_b_c_A": [5.252, 4.982, 4.897], "volume_per_cation_site_A3": 32.03, "by_element": {"Mg": {"coordination": 5.0, "bond_A": 2.029, "bader_charge_e": 1.76}, "Hf": {"coordination": 6.0, "bond_A": 2.112, "bader_charge_e": 2.63}, "O": {"bond_A": 2.1, "bader_charge_e": -1.37}}, "mean_anion_shifts_from_fluorite_A": {"tetragonal_along_a": 0.375, "polar_along_c": 0.626, "antipolar_along_c": 0.626}}, "gap_eV": {"r²SCAN+rVV10": 1.58, "HSE06": 2.23}}}}, "easiest_uniform_route": {"r²SCAN+rVV10": "by the tetragonal structure", "r²SCAN": "by the tetragonal structure", "LDA": "by the tetragonal structure", "HSE06": "by the tetragonal structure"}, "lowest_free_path_found": {"search": "PET-MAD relaxed 14 paths, towards 3 reversed states. The one that was kept, by its r²SCAN+rVV10 top, began as the route across the cation planes, taken by single rows of oxygen. It has 6 high summits in PET-MAD, of which r²SCAN+rVV10 refined 2.", "barrier_meV_per_formula_unit": {"r²SCAN+rVV10": 58.9, "PBEsol": 56.5, "LDA": 55.7}, "PET-MAD": {"deepest_well_on_the_way_under_both_polar_states_meV_per_formula_unit": 6}, "r²SCAN+rVV10": {"barrier_eV_per_cell": 1.88, "barrier_over_the_lowest_uniform_one": 0.89, "rows_of_oxygen_at_the_top": {"under a fifth of the way": 5, "on their way": 3, "over four fifths of the way": 0}}, "top": {"r²SCAN+rVV10": {"a_b_c_A": [5.215, 4.984, 5.032], "volume_per_cation_site_A3": 32.7, "by_element": {"Mg": {"coordination": 5.7, "bond_A": 2.105, "bader_charge_e": 1.77}, "Hf": {"coordination": 6.4, "bond_A": 2.122, "bader_charge_e": 2.64}, "O": {"coordination": 3.4, "bond_A": 2.119, "bader_charge_e": -1.37}}, "mean_anion_shifts_from_fluorite_A": {"tetragonal_along_a": 0.357, "polar_along_c": 0.443, "antipolar_along_c": 0.454}}, "gap_eV": {"r²SCAN+rVV10": 1.85, "HSE06": 2.48}}}, "changes": {"from": "HfO2 with Mg on 3.12% of the cation sites and compensating vacancies on 1.56% of the O sites, stress-free", "the barrier to uniform reversal by the tetragonal structure, in meV per formula unit": {"r²SCAN+rVV10": -0.7, "r²SCAN": 2.1, "LDA": 2.3, "HSE06": -0.6, "methods_agree_on_the_sign": "too close to tell among these, but there is no value in PBEsol"}, "the barrier to uniform reversal across the cation planes, in meV per formula unit": {"r²SCAN+rVV10": -2.3, "r²SCAN": 0.6, "PBEsol": -4.8, "LDA": -9.5, "HSE06": 1.7, "methods_agree_on_the_sign": "too close to tell"}, "the barrier on the lowest free path found, in meV per formula unit": {"methods_agree_on_the_sign": "yes among these, but there is no value in r²SCAN"}, "the polarisation that reverses by the tetragonal structure, in μC/cm²": {"r²SCAN+rVV10": -0.7, "r²SCAN": -0.8, "PBEsol": -0.4, "LDA": -0.4, "methods_agree_on_the_sign": "yes"}, "the polarisation that reverses across the cation planes, in μC/cm²": {"r²SCAN+rVV10": 0.0, "r²SCAN": 0.0, "PBEsol": -0.2, "LDA": -0.4, "methods_agree_on_the_sign": "too close to tell"}}, "r²SCAN+rVV10_structure_at_the_top_by_the_tetragonal_structure": {"cell_A": [[10.37, 0.0, 0.0], [0.0, 10.077, 0.0], [0.0, 0.0, 10.094]], "fractional_positions": {"Mg": "0.9967 0.0182 0.0429", "Hf": "0.9922 0.0017 0.5291; 0.0103 0.2434 0.2788; 0.0118 0.2323 0.7853; 0.9903 0.5048 0.0272; 0.9921 0.4980 0.5215; 0.0140 0.7590 0.2648; 0.0094 0.7228 0.7523; 0.2575 0.0014 0.2708; 0.2591 0.0035 0.7844; 0.2433 0.2437 0.0268; 0.2362 0.2453 0.5317; 0.2488 0.5041 0.2748; 0.2598 0.5038 0.7815; 0.2421 0.7552 0.0202; 0.2468 0.7518 0.5247; 0.4991 0.0047 0.0260; 0.4897 0.0114 0.5244; 0.5006 0.2516 0.2762; 0.5091 0.2529 0.7757; 0.4924 0.5030 0.0290; 0.4886 0.5025 0.5198; 0.5049 0.7503 0.2760; 0.5192 0.7473 0.7795; 0.7581 0.0020 0.2670; 0.7422 0.0095 0.7642; 0.7532 0.2416 0.0217; 0.7469 0.2543 0.5144; 0.7476 0.5042 0.2724; 0.7590 0.5014 0.7746; 0.7428 0.7407 0.0386; 0.7504 0.7543 0.5206", "O": "0.1498 0.1304 0.1613; 0.1022 0.1143 0.4060; 0.1416 0.1060 0.6539; 0.1128 0.1092 0.9082; 0.0867 0.3701 0.1348; 0.1552 0.3648 0.3859; 0.0774 0.3464 0.6285; 0.1653 0.3529 0.8753; 0.1450 0.6239 0.1402; 0.0965 0.6170 0.3882; 0.1471 0.6099 0.6422; 0.1072 0.6047 0.8909; 0.1028 0.8741 0.1290; 0.1630 0.8610 0.3748; 0.0867 0.8479 0.6140; 0.1552 0.8516 0.8654; 0.3986 0.1331 0.1453; 0.3499 0.1371 0.3955; 0.3925 0.1433 0.6463; 0.3613 0.1364 0.8989; 0.3375 0.3890 0.1286; 0.4027 0.3925 0.3763; 0.3313 0.3967 0.6240; 0.4126 0.3942 0.8775; 0.4012 0.6332 0.1487; 0.3487 0.6347 0.3943; 0.4054 0.6426 0.6450; 0.3592 0.6384 0.8964; 0.3496 0.8870 0.1292; 0.4099 0.8912 0.3827; 0.3365 0.8980 0.6270; 0.4150 0.8899 0.8794; 0.6456 0.1175 0.1419; 0.6021 0.1239 0.3935; 0.6419 0.1338 0.6424; 0.6066 0.1164 0.8919; 0.5927 0.3736 0.1419; 0.6467 0.3722 0.3893; 0.5879 0.3821 0.6414; 0.6629 0.3596 0.8831; 0.6006 0.6240 0.3991; 0.6636 0.6375 0.6597; 0.6108 0.6188 0.9114; 0.5977 0.8611 0.1321; 0.6587 0.8707 0.3840; 0.5961 0.8833 0.6403; 0.6752 0.8635 0.8855; 0.8909 0.1453 0.1533; 0.8527 0.1210 0.4024; 0.8899 0.1285 0.6498; 0.8587 0.1106 0.8983; 0.8307 0.4017 0.1160; 0.8975 0.3757 0.3756; 0.8320 0.4006 0.6194; 0.9120 0.3818 0.8781; 0.8907 0.6344 0.1547; 0.8445 0.6159 0.4155; 0.8627 0.6498 0.8901; 0.8508 0.8878 0.1255; 0.9048 0.8751 0.3904; 0.8541 0.8656 0.6653"}}, "notes_on_the_results": {"doubts": ["In PBEsol the band by the tetragonal structure settled on another way than in r²SCAN+rVV10, so its top (73.0 meV per formula unit) isn't counted as this route's barrier.", "A force of 0.50 eV/Å is left in the top of the route with the layers changing roles, so its energy isn't given.", "In r²SCAN, the top of the route with the layers changing roles didn't settle, so it has no value there.", "In r²SCAN no saddle was found near the free path's top, so it has no value there."]}, "run_times": ["tighter r²SCAN+rVV10 relaxations of the phases in our DFT code, 5 runs (93 atoms): 58 to 609 s each on 8 vCPUs (AMD EPYC 9755).", "one route's r²SCAN+rVV10 relaxations and elastic bands in our DFT code, with starts and steps from PET-MAD, 3 runs (93 atoms): 2,222 to 10,175 s each on 8 vCPUs (AMD EPYC 9755).", "a search for paths with PET-MAD, and its r²SCAN+rVV10 saddles in our DFT code, 2 runs (93 atoms): 2,373 to 3,376 s each on 16 vCPUs (AMD EPYC 9755).", "r²SCAN+rVV10 single points in our DFT code, with a search for lower electronic states and Bader charges (93 atoms): 5,006 s on 8 vCPUs (AMD EPYC 9755).", "the phases, bands and saddle relaxed again in r²SCAN, in our DFT code, with steps from PET-MAD (93 atoms): 14,448 s on 8 vCPUs (AMD EPYC 9755).", "tighter r²SCAN relaxations of the phases in our DFT code (93 atoms): 499 s on 8 vCPUs (AMD EPYC 9755).", "r²SCAN single points in our DFT code, with a search for lower electronic states (93 atoms): 1,514 s on 8 vCPUs (AMD EPYC 9755).", "the phases, bands and saddle relaxed again in PBEsol, in our DFT code, with steps from PET-MAD (93 atoms): 5,040 s on 8 vCPUs (AMD EPYC).", "tighter PBEsol relaxations of the phases in our DFT code (93 atoms): 288 s on 8 vCPUs (AMD EPYC 9755).", "PBEsol single points in our DFT code, with a search for lower electronic states (93 atoms): 280 s on 8 vCPUs (AMD EPYC 9755).", "the phases, bands and saddle relaxed again in LDA, in our DFT code, with steps from PET-MAD (93 atoms): 5,788 s on 8 vCPUs (AMD EPYC 9755).", "tighter LDA relaxations of the phases in our DFT code (93 atoms): 232 s on 8 vCPUs (AMD EPYC 9755).", "LDA single points in our DFT code, with a search for lower electronic states (93 atoms): 193 s on 8 vCPUs (AMD EPYC 9755).", "HSE06 single points in our DFT code, with a search for lower electronic states (93 atoms): 135 s on one H100.", "r²SCAN+rVV10 single points in our DFT code, with a search for lower electronic states and Berry phases (93 atoms): 2,706 s on 8 vCPUs (AMD EPYC 9755).", "r²SCAN single points in our DFT code, with a search for lower electronic states and Berry phases (93 atoms): 2,894 s on 8 vCPUs (AMD EPYC 9755).", "PBEsol single points in our DFT code, with a search for lower electronic states and Berry phases (93 atoms): 1,138 s on 8 vCPUs (AMD EPYC 9755).", "LDA single points in our DFT code, with a search for lower electronic states and Berry phases (93 atoms): 846 s on 8 vCPUs (AMD EPYC 9755)."]}